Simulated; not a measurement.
{"formula": "Dy5Tc2O12", "space_group": "C2/m", "property": "refractive index and optical absorption", "method": {"name": "r²SCAN by independent particles, moved to HSE06's gap, without excitons, local fields, phonons or spin–orbit coupling", "program": "our DFT code", "known_error": "We have no test on magnets or with 4f electrons held in the core, and in our tests on 54 other crystals with direct gaps over 1.2 eV, it missed the refractive index measured below the gap by 3% on average."}, "notes": ["The onsets share the error of HSE06's gap. In our one test on a magnet of a 4d or 5d metal HSE06's gap was about 2 eV wider than the measured one, and in 44 magnetic insulators of 3d metals it missed by 0.7 eV on average.", "The remaining notes are on the crystal's structure and ground state.", "Dy is calculated as trivalent, with its 4f electrons held in the core, so their moment and levels are left out. Its PAW file is pslibrary's, regenerated with an added f projector that was set by agreement with VASP.", "r²SCAN can choose the wrong magnetic order, or give one to a crystal that really has none."], "caution": "Some of these results are doubtful; see the notes after them.", "structure": {"cell": {"a": 12.334, "b": 5.659, "c": 7.429, "beta": 107.8}, "sites": [["Dy", "2a", 0, 0, 0], ["Dy", "4i", 0.3038, 0, 0.1418], ["Dy", "4i", 0.3132, 0, 0.6728], ["Tc", "4h", 0, 0.2213, 0.5], ["O", "4i", 0.0004, 0, 0.2983], ["O", "4i", 0.4989, 0, 0.3225], ["O", "8j", 0.154, 0.2518, 0.0743], ["O", "8j", 0.1643, 0.2525, 0.5832]], "relaxed_in": "r²SCAN", "starting_structure": "a calculated one from the Open Quantum Materials Database"}, "values": {"refractive_index_at_long_wavelengths": 2.51, "electronic_permittivity": 6.3, "refractive_index_at_589_nm": 2.08, "refractive_index_at_589_nm_by_polarisation": {"at 5° from b": 1.88, "at 23° from c": 2.1, "at 40° from a": 2.25}, "birefringence_at_long_wavelengths": 0.806, "birefringence_at_589_nm": 0.375, "abbe_number": null, "onset_of_direct_absorption_at_1_per_μm_eV": 1.31, "onset_above_band_gap_eV": 0.11, "onset_of_direct_absorption_at_10_per_μm_eV": 1.31, "direct_absorption_at_589_nm_per_μm": 0, "efficiency_of_an_ideal_solar_cell_0.5_μm_thick_by_direct_absorption_percent": 16.4}, "ground_state": {"method": "r²SCAN", "program": "our DFT code", "energy_above_hull_meV_per_atom": 0, "magnetic_order_without_4f_moments": "antiferromagnetic"}, "notes_on_the_results": {"notes": ["Every transition is moved up by 1.10 eV, which makes the least direct gap 1.31 eV, as in HSE06. The band gap in HSE06 is 1.20 eV, and without phonons nothing is absorbed between the two.", "The transition across r²SCAN's least direct gap is weak: its Kane energy 2|p|²/m is 0.02 eV, as a mean over polarisations. The first transition at that point whose mean Kane energy is 1 eV or more lies 3.05 eV higher. But absorption is strong just above that gap, so the transition across the least direct gap doesn't describe the edge.", "The polarisations' onsets lie close together: their spread, from where one reaches 1 per μm to where all do, is 0.06 eV.", "Up to 8 eV, the mean ε₂, smoothed by 0.1 eV, has 5 peaks, of which the lowest in energy and the most prominent are 9.5 at 1.4 eV, 2.0 at 3.0 eV, 1.4 at 3.5 eV and 6.2 at 4.5 eV.", "The mean index rises by 0.4019 from 656 to 486 nm, for an Abbe number of 2.7, which doesn't count, since the crystal absorbs at or near those wavelengths.", "Sunlight (AM1.5G) offers 39.9 mA/cm² above the band gap of 1.20 eV, of which a film 500 nm thick on a mirror, with no reflection at its front, absorbs 20.0 by direct transitions. With only the radiative loss of a perfect absorber with that gap, a film's efficiency would be 16.4%. That is as uncertain as the absorption near the edge.", "The shift exceeds the gap that it corrects, so the strength of the absorption near the edge is uncertain. Where that absorption is strong, the index is uncertain too, even at long wavelengths. In a magnet one shift for all transitions is crude, and those within an ion's own shell, which colour many such crystals, are missing. The 4f electrons of Dy are held in the core, so every transition from or to them is missing, and the real crystal can absorb light below these onsets.", "HSE06 can hold up moments and open a false gap in a compound of a 4d or 5d metal that is really a metal, as many ruthenates and molybdates are.", "The remaining notes are on the crystal's structure and ground state.", "Without a U, the gap in r²SCAN of a compound with moments on an open d shell can be several times too narrow."]}, "run_times": {"this_property": ["Our DFT code, HSE06 single point with band energies, 2 runs (38 atoms, 18 k-points, bands at 6 k-points, spin-polarised): 16 to 19 min each on 32 vCPUs (Intel Xeon).", "Our DFT code, PBEsol+U single point, 5 runs (38 atoms, 8 k-points, spin-polarised): 45 to 57 s each on 4 vCPUs (Intel Xeon), summing to 4.2 min.", "Our DFT code, PBEsol+U search for the lowest filling of the orbitals (38 atoms, 8 k-points, spin-polarised, light settings): 12 min on 4 vCPUs (Intel Xeon).", "Our DFT code, r²SCAN single point with independent-particle optics (38 atoms, 90 k-points, 335 bands, k·p interpolation between the k-points, spin-polarised): 5.8 min on 16 vCPUs (Intel Xeon).", "Our DFT code, r²SCAN single point with independent-particle optics (38 atoms, 90 k-points, 1 k-point for the optics, 114 empty bands, spin-polarised): 1.8 min on 16 vCPUs (Intel Xeon).", "Together these used 22 vCPU-hours."]}}